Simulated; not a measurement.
{"formula": "SrNiRuAs2", "space_group": "I-4m2", "property": "magnetic ordering temperature, exchange couplings and magnons", "method": {"name": "r²SCAN linear response, with a classical Monte Carlo", "program": "The DFT code and UppASD 6.0.2"}, "notes": ["The spins are turned slightly, with all the electrons free to relax, and the energy is mapped on E = −Σ J e·e over pairs of unit vectors, so a positive J favours parallel spins.", "The Curie–Weiss temperature is much rougher than an ordering temperature, and can have the wrong sign where couplings compete.", "A coupling's neighbours are the number of such pairs that an atom of its first site has, on average."], "caution": "Some of these results are doubtful; see the notes after them.", "structure": {"cell": {"a": 3.973, "c": 12.207}, "sites": [["Sr", "2a", 0, 0, 0], ["Ni", "2c", 0, 0.5, 0.25], ["Ru", "2d", 0, 0.5, 0.75], ["As", "4e", 0, 0, 0.3593]], "relaxed_in": "r²SCAN", "starting_structure": "a calculated one from the Open Quantum Materials Database"}, "values": {"curie_temperature_K": 64, "mean_field_temperature_K": 92, "curie_weiss_temperature_K": 92, "model_keeps_the_order": true, "magnon_bandwidth_meV": 141, "mean_spins_with_what_they_induce_μB": {"Ni": 0.5}, "chief_couplings": [{"pair": "Ni–Ni", "distance_Å": 3.97, "neighbours": 4, "J_meV": 0.97}, {"pair": "Ni–Ni", "distance_Å": 5.62, "neighbours": 4, "J_meV": 3.81}, {"pair": "Ni–Ni", "distance_Å": 7.95, "neighbours": 4, "J_meV": 0.14}, {"pair": "Ni–Ni", "distance_Å": 8.88, "neighbours": 8, "J_meV": 0.09}, {"pair": "Ni–Ni", "distance_Å": 10.41, "neighbours": 8, "J_meV": 0.05}, {"pair": "Ni–Ni", "distance_Å": 11.24, "neighbours": 4, "J_meV": 0.8}]}, "ground_state": {"method": "r²SCAN", "program": "dft", "energy_above_hull_meV_per_atom": 47, "magnetic_order": "ferromagnetic", "kind_of_order_is_decided_in_this_method": false}, "notes_on_the_results": {"notes": ["In this calculation it is a metal. The moment on Ru (0.20 μB) counts as induced, and not as a spin. Induced moments are by Hirshfeld's partitioning.", "All of one atom's couplings add up to: Ni +23.7 meV. The model fades them out between 12 and 24 Å, and each sum is of the faded ones, though the chief couplings are given whole.", "In the model this order is stable against every small turn, so no spiral, canting or other order lies lower.", "In one direction its order has next to no stiffness, since its layers or chains are hardly coupled or since couplings cancel, and a lone layer or chain of such spins never quite orders. So the Monte Carlo's figure is only an estimate: the temperature at which the order spreads across the finite sample that was simulated, or across one of its layers. Whether and where the real crystal orders would depend on its anisotropy and on quantum fluctuations, which are left out.", "The magnons are from linear spin-wave theory without anisotropy, and the stiffness D of ħω = Dq² is 163 meV Å², the geometric mean of three principal values that run from 4.0 to 1000. That is an exchange stiffness A of 0.34 pJ/m. But the long waves depend too much on distant couplings for that to be given as a value. The higher magnons would be broadened by the electrons' spin flips. The model holds these small moments at a fixed size, so its magnons may be far off.", "The response is on a k-mesh of 1,125 points, with a smearing of 0.1 eV.", "Moments this small change their size as they turn, which the model leaves out, so the temperatures may be wrong by a factor of two or more.", "A metal's distant couplings converge slowly. In our test on 142 metals of up to 16 atoms, by the force theorem, a k-mesh 1.5 times as fine, with the couplings faded out by 36 Å, changed the mean-field temperature by a median 1%. It changed those stiffnesses and magnon speeds that we would give as values by a median 3%, and one in ten by over 14%, and it reversed the order's stability against small turns in 9 of the metals.", "The remaining notes are on the crystal's structure and ground state.", "The magnetic order is undecided, since the lowest states are too close to rank with confidence. DFT often gives a metal weak moments that the real one lacks, so this one's may not be real."]}, "run_times": {"this_property": ["r²SCAN single point (5 atoms, 147 k-points, spin-polarised, light settings): 4 s on 4 vCPUs (AMD EPYC).", "r²SCAN single point with exchange couplings (5 atoms, 1,125 k-points, spin-polarised): 11 min on 4 vCPUs (Intel Xeon).", "UppASD, classical Heisenberg Monte Carlo temperature scan with the model's ground state and spin waves (1 spin and 309 couplings per cell, supercells of some thousands of spins): 6.1 min on 2 vCPUs (AMD EPYC).", "Together these used 56 vCPU-minutes."]}}